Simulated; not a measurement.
{"formula": "Y5Sc4", "space_group": "P6_3/mcm", "property": "Bader charges", "method": {"name": "r²SCAN, with Bader's analysis of the density", "program": "our DFT code", "known_error": "In our tests on over 100 crystals, our DFT code's and VASP's mean charges of an element differed by 0.01 e in the median, and by about 0.3 e at most, in perchlorates, where our DFT code's match a calculation with all the electrons."}, "notes": ["Sites are numbered by element in the order of the structure's list, and are given only where an element's atoms differ by 0.05 e or more.", "A Bader charge is not an oxidation state: in a salt it's usually smaller, and in an alloy it also counts how the atoms share the space.", "Our own script averages the atoms' charges, and gives any maximum of the density on a bond between two like atoms of a non-metal or metalloid to those atoms.", "Electrons between the atoms, as in an electride, count as an atom's unless the density has a maximum there."], "structure": {"cell": {"a": 9.457, "c": 6.771}, "sites": [["Y", "4d", "1/3", "2/3", 0], ["Y", "6g", 0.2963, 0, 0.25], ["Sc", "2b", 0, 0, 0], ["Sc", "6g", 0.6402, 0, 0.25]], "relaxed_in": "r²SCAN", "starting_structure": "a calculated one from the Alexandria database"}, "values": {"mean_charges_e": {"Y": 0.55, "Sc": -0.69}, "charges_of_unlike_sites_e": {"Y1": 0.77, "Y2": 0.4, "Sc1": -0.56, "Sc2": -0.73}, "mean_basin_volumes_Å3": {"Y": 26.3, "Sc": 32.7}}, "ground_state": {"method": "r²SCAN", "program": "our DFT code", "energy_above_hull_meV_per_atom": 79, "magnetic_order": "none"}, "run_times": {"this_property": ["Our DFT code, r²SCAN single point with Bader charges (18 atoms, 216 k-points): 58 s on 16 vCPUs (Intel Xeon)."]}}